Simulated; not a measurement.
{"formula": "Ba2NiO4", "space_group": "I4/mmm", "property": "plasma frequency and Fermi velocity", "method": {"name": "r²SCAN+U (U = 2.4 eV on Ni)", "program": "The DFT code and BoltzTraP2 26.3.1", "known_error": "In our tests on 28 metals, its plasma frequencies missed the measured ones by 13% in the median and were mostly too high, most of all in the magnets Fe and FeSn, at 1.7 and 2.6 times the measured."}, "notes": ["BoltzTraP2 interpolated the bands from 3159 irreducible k-points. The sums over the Fermi surface are at 300 K, without spin–orbit coupling. The plasma frequency is Drude's, unscreened. All electrons are taken to have one mean free path λ, which isn't calculated. Correlations that make electrons heavier are left out.", "These figures depend on the U, and this method can leave a real Mott insulator metallic.", "These are the figures of the magnetic order that is given, and can change much with that order.", "The remaining notes are on the crystal's structure and ground state.", "r²SCAN+U can choose the wrong magnetic order, or give one to a crystal that really has none."], "caution": "The crystal's structure or ground state is in some doubt; see the notes after the results.", "structure": {"cell": {"a": 3.988, "c": 13.015}, "sites": [["Ba", "4e", 0, 0, 0.3586], ["Ni", "2a", 0, 0, 0], ["O", "4c", 0, 0.5, 0], ["O", "4e", 0, 0, 0.1478]], "relaxed_in": "r²SCAN+U (U = 2.4 eV on Ni)", "starting_structure": "a calculated one from the Alexandria database"}, "values": {"plasma_frequency_eV": 2.21, "rms_fermi_velocity_1e5_m_per_s": 2.42, "resistivity_times_mean_free_path_1e-16_ohm_m2": 29.5, "lowest_plasma_frequency_eV": 1.47, "highest_plasma_frequency_eV": 2.5, "resistivity_times_mean_free_path_along_best_axis_1e-16_ohm_m2": 26.7, "resistivity_times_mean_free_path_along_worst_axis_1e-16_ohm_m2": 37.3, "spin_polarisation_of_current_percent": 100}, "ground_state": {"method": "r²SCAN+U", "program": "dft", "energy_above_hull_meV_per_atom": 64, "magnetic_order": "ferrimagnetic"}, "notes_on_the_results": {"notes": ["The plasma frequency is 2.50 eV in the ab plane and 1.47 along c, with a root mean square of 2.21.", "The resistivity times λ is 26.7 × 10⁻¹⁶ Ω m² in the ab plane and 37.3 along c, with a harmonic mean of 29.5.", "The mean plasma frequency is 2.21 eV for the spin of the positive moments and 0.00 eV for the spin of the negative moments, which add in squares. In these sums the two spins have 0.47 and 0.00 states per eV and atom. With one relaxation time, the current's spin polarisation is 100%, in favour of the spin of the positive moments.", "The remaining notes are on the crystal's structure and ground state.", "The crystal comes out as a metal with its U, which suits insulators: a U favours moments, and an order of charges or orbitals that would open a gap can be missed."]}, "run_times": {"this_property": ["r²SCAN+U single point with band energies, 12 runs (7 atoms, 1,024 k-points, spin-polarised): from 16 s (bands at 180 k-points) to 29 s (bands at 1,053 k-points) on 16 vCPUs, summing to 4.5 min.", "BoltzTraP2, band interpolation and Boltzmann transport, 5 runs (7 atoms, 11 bands): from 9 s (87 irreducible k-points) to 2.0 min (3,159 irreducible k-points) on 4 vCPUs (AMD EPYC), summing to 3.0 min.", "Together these used 83 vCPU-minutes."]}}